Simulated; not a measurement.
{"material": "amorphous Zr₅₃Ni₃₀Hf₁₇", "family": "amorphous metals", "design": {"base": "Zr", "second": "Ni", "second_percent": 30, "third": "Hf", "third_percent": 17, "fourth": null, "fourth_percent": 0}, "nominal_atomic_percent": {"Hf": 17.0, "Ni": 30.0, "Zr": 53.0}, "method": "One cell of this glass, which learned potentials quenched from the melt and DFT then relaxed. One cell's values scatter about the glass's. So fast a quench leaves more disorder than a real glass has, and the composition may really crystallise or unmix. VASP then calculated the cells in r²SCAN at one k-point, without spin. A cell counts as relaxed if no force is over 0.15 eV/Å. For the moduli, our DFT code relaxed the atoms of this cell further, to a tolerance of 0.01 eV/Å, in r²SCAN at one k-point, at VASP's volume and with spin treated as in VASP. Atoms moved by up to 0.37 Å, so the moduli are of a slightly different structure from the other values'. Our DFT code then relaxed the atoms again under each of six strains, at ±1%. A cell gives no moduli if an atom then moves by over 0.15 Å. One k-point is coarse for a metal, so a finer mesh could move the moduli either way. The moduli are Voigt's averages, an upper bound. Neighbours are counted within the mean of their solid-angle shells, and their means are over the atoms. The mean bond length averages each kind of bond's median. The formation energy is from the elements' crystals and molecules, whose runs had their own cutoff and k-meshes, with no correction.", "check_against_measurements": {"summary": "Against measurements on amorphous metals, this method's mean error, and its root-mean-square error in a change, were: density 3% high and 9% (31 cases); Young's modulus 9% low and 17% (58 cases, and 2 with no value). Over amorphous materials of all sorts, they were 1% high and 2% for 50 bond lengths, and 1% high and 13% for 53 coordination numbers. No formation energy or thermal conductivity was compared. Magnetisations were compared almost only for alloys rich in Fe, Co and Ni. The spins start parallel, so a dilute alloy can keep a moment here and really be no ferromagnet, as Co₄₅Y₅₅ did, with 0.12 T. Moduli for which DFT relaxed the atoms under strain, as here, weren't compared with measurements. In those that were, a learned potential proposed how the atoms shift, which relaxes them less fully, and so gives stiffer values. So this record's method is probably further below measured moduli, on average, than that comparison shows.", "properties": {"density": {"bar": "missed, with an error in a change of 9%, against a bar of 5.5% and 80% for predicting no change", "least_change_taken_as_resolved": "10%"}, "Young's modulus": {"bar": "unchecked", "least_change_taken_as_resolved": "22%"}}}, "atoms_in_the_cell": {"Hf": 17, "Ni": 30, "Zr": 53}, "density_g_per_cm3": 8.41, "youngs_modulus_gpa": 58.792, "mean_coordination": 12.42, "mean_bond_length_angstrom": 3.007, "formation_energy_ev_per_atom": -0.156, "bulk_modulus_gpa": 113.325, "shear_modulus_gpa": 20.796, "failures": [], "structure_from_the_learned_potential": {"cubic_cell_side_angstrom": 12.393, "positions_angstrom": {"Hf": [[0.136, 8.505, 4.324], [7.532, 5.804, 7.945], [0.916, 7.729, 1.556], [1.316, 5.675, 4.05], [10.959, 6.122, 2.878], [5.962, 1.92, 2.541], [1.903, 9.186, 7.262], [8.524, 6.106, 0.776], [1.198, 4.43, 8.767], [11.096, 9.658, 6.75], [11.858, 11.157, 11.061], [12.006, 3.217, 2.933], [3.887, 11.665, 9.664], [6.84, 10.966, 9.49], [6.868, 4.986, 10.692], [12.34, 8.283, 9.479], [10.731, 8.409, 12.263]], "Ni": [[5.035, 9.853, 11.346], [4.145, 5.693, 4.267], [6.7, 7.862, 1.914], [0.976, 5.057, 1.662], [8.978, 9.665, 5.084], [11.249, 10.814, 4.239], [5.453, 3.503, 4.443], [9.994, 3.426, 1.253], [8.351, 1.098, 1.4], [1.575, 10.571, 9.626], [3.235, 5.831, 1.644], [9.307, 11.986, 5.047], [3.562, 1.24, 11.608], [0.942, 8.946, 11.709], [2.518, 7.309, 5.652], [0.018, 3.425, 10.724], [11.702, 5.805, 9.816], [2.723, 3.43, 10.591], [2.373, 6.788, 8.264], [11.796, 11.255, 8.579], [8.212, 6.481, 3.289], [4.924, 9.993, 7.953], [8.628, 4.121, 6.047], [5.26, 11.853, 3.544], [10.266, 7.354, 7.981], [0.802, 0.494, 1.304], [11.092, 4.647, 4.992], [3.092, 8.515, 0.544], [1.057, 10.709, 5.37], [11.666, 12.329, 6.243]], "Zr": [[7.569, 9.013, 12.181], [5.006, 7.007, 12.357], [6.001, 12.32, 12.356], [1.92, 6.002, 11.497], [0.819, 0.559, 4.012], [9.731, 3.696, 10.564], [5.053, 9.986, 1.652], [3.092, 3.479, 3.185], [5.733, 3.408, 7.185], [7.546, 3.081, 0.272], [8.698, 0.699, 10.58], [9.576, 6.89, 5.489], [3.396, 0.696, 1.903], [1.606, 12.255, 7.362], [6.77, 11.044, 5.9], [4.804, 7.61, 6.894], [10.431, 2.115, 5.637], [8.298, 2.538, 8.177], [11.447, 5.214, 0.022], [6.641, 5.589, 5.191], [5.9, 5.252, 2.312], [3.19, 4.772, 6.379], [6.633, 8.55, 4.323], [3.237, 2.237, 8.188], [7.417, 1.548, 5.168], [9.309, 11.211, 0.368], [0.827, 2.927, 6.053], [1.49, 2.901, 0.448], [1.356, 1.052, 10.37], [2.201, 10.428, 2.902], [9.188, 12.0, 7.595], [4.296, 5.323, 9.392], [3.92, 10.388, 5.368], [3.972, 1.271, 5.178], [11.357, 1.587, 8.679], [11.139, 1.482, 12.393], [8.724, 3.825, 3.366], [4.429, 3.737, 0.108], [9.514, 8.804, 2.704], [2.416, 11.003, 12.28], [9.264, 6.825, 10.214], [10.25, 0.698, 2.959], [9.568, 9.857, 9.802], [3.65, 7.84, 3.279], [11.968, 10.647, 1.74], [5.687, 2.115, 10.166], [6.235, 7.854, 9.678], [7.621, 11.403, 2.898], [5.719, 0.575, 7.611], [10.59, 4.601, 7.752], [3.199, 8.54, 10.072], [0.172, 6.571, 6.77], [7.988, 8.759, 7.399]]}}, "structure_relaxed_by_dft": {"cubic_cell_side_angstrom": 12.389, "positions_angstrom": {"Hf": [[12.168, 8.453, 4.301], [7.461, 5.808, 7.946], [0.943, 7.696, 1.641], [1.388, 5.793, 4.106], [10.995, 6.014, 2.874], [5.833, 1.824, 2.371], [2.096, 9.252, 7.471], [8.582, 5.921, 0.708], [1.192, 4.585, 8.86], [11.166, 9.72, 6.895], [11.844, 11.167, 11.171], [12.136, 3.147, 2.942], [3.836, 11.613, 9.527], [6.839, 10.9, 9.483], [6.773, 5.011, 10.731], [0.005, 8.221, 9.579], [10.717, 8.289, 12.33]], "Ni": [[4.995, 9.863, 11.451], [4.275, 5.646, 4.278], [6.694, 7.795, 1.93], [1.15, 4.985, 1.7], [9.141, 9.636, 5.091], [11.289, 10.878, 4.253], [5.504, 3.43, 4.341], [10.094, 3.538, 1.214], [8.236, 1.144, 1.666], [1.458, 10.572, 9.669], [3.338, 5.837, 1.641], [9.284, 11.993, 4.993], [3.605, 1.185, 11.708], [0.906, 8.997, 11.839], [2.265, 7.973, 5.294], [12.346, 3.402, 10.673], [11.592, 5.827, 9.882], [2.729, 3.397, 10.57], [2.447, 6.858, 8.31], [11.558, 11.508, 8.716], [8.191, 6.349, 3.217], [4.893, 10.028, 7.767], [8.688, 4.018, 6.027], [5.303, 11.911, 3.595], [10.292, 7.422, 8.037], [0.668, 0.428, 1.26], [11.136, 4.698, 5.004], [3.111, 8.51, 0.648], [1.055, 10.471, 5.49], [11.625, 12.353, 6.28]], "Zr": [[7.547, 8.948, 12.263], [5.012, 7.028, 12.367], [5.96, 12.273, 12.223], [1.998, 6.004, 11.599], [0.824, 0.456, 4.194], [9.642, 3.906, 10.527], [5.045, 10.044, 1.73], [3.118, 3.504, 3.188], [5.644, 3.434, 7.147], [7.632, 2.803, 0.053], [9.043, 0.557, 10.298], [9.644, 6.909, 5.45], [3.202, 0.587, 2.119], [1.513, 12.251, 7.37], [6.724, 10.917, 5.895], [4.739, 7.647, 6.684], [10.494, 2.163, 5.521], [8.23, 2.609, 8.225], [11.575, 5.197, 0.05], [6.819, 5.41, 5.137], [5.984, 5.122, 2.222], [3.161, 4.867, 6.351], [6.729, 8.437, 4.337], [3.166, 2.273, 8.15], [7.332, 1.523, 5.07], [9.17, 11.354, 0.302], [0.878, 3.017, 6.104], [1.458, 2.814, 0.45], [1.44, 1.058, 10.361], [2.06, 10.258, 2.929], [9.125, 11.991, 7.505], [4.267, 5.336, 9.379], [3.842, 10.436, 5.212], [3.962, 1.317, 5.257], [11.385, 1.768, 8.56], [11.022, 1.597, 12.309], [8.802, 3.688, 3.275], [4.409, 3.688, 0.116], [9.409, 8.722, 2.7], [2.471, 11.034, 12.291], [9.134, 6.921, 10.191], [10.339, 0.712, 2.912], [9.566, 9.847, 9.849], [3.877, 7.769, 3.234], [11.864, 10.563, 1.736], [5.619, 2.125, 10.12], [6.145, 7.89, 9.558], [7.68, 11.379, 2.944], [5.842, 0.579, 7.643], [10.577, 4.714, 7.731], [3.208, 8.593, 10.219], [0.197, 6.619, 6.771], [8.047, 8.703, 7.368]]}}, "run_times": ["tight r²SCAN relaxation in our DFT code, 6 runs (100 atoms): 62 to 291 s each on 16 vCPUs (AMD EPYC, Intel Xeon).", "r²SCAN relaxations in our DFT code at a strain of each sign, 26 runs (100 atoms): 106 to 267 s each on 16 vCPUs (AMD EPYC, Intel Xeon)."]}